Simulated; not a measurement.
{"formula": "Sr2YCoO6", "space_group": "I4/mmm", "property": "altermagnetism and spin splitting", "method": {"name": "r²SCAN+U (U = 2.3 eV on Co)", "program": "dft", "known_error": "Its classing of a given order agreed with a second analysis for all 137 antiferromagnets in our tests, so it is as sure as the calculated order and structure."}, "notes": ["In the calculated order, spins are opposed in all of the Co–Co pairs at 5.66 Å and in none at 5.72 Å. The real crystal's pattern can be another.", "The remaining notes are on the crystal's structure and ground state.", "In our tests on oxides, the gap in r²SCAN with a U missed measured ones by 0.5 eV on average, and was about as often too wide as too narrow.", "r²SCAN+U can choose the wrong magnetic order, or give one to a crystal that really has none."], "values": {"is_altermagnet": false, "largest_spin_moment_within_a_sphere_μB": 1.67}, "structure": {"cell": {"a": 5.716, "c": 7.912}, "sites": [["Sr", "4d", 0, 0.5, 0.25], ["Y", "2a", 0, 0, 0], ["Co", "2b", 0, 0, 0.5], ["O", "4e", 0, 0, 0.2754], ["O", "8h", 0.2677, 0.2677, 0]], "relaxed_in": "r²SCAN+U (U = 2.3 eV on Co)", "starting_structure": "a calculated one from the Materials Project"}, "ground_state": {"method": "r²SCAN+U", "program": "dft", "energy_above_hull_meV_per_atom": 106, "magnetic_order": "antiferromagnetic"}, "notes_on_the_results": {"notes": ["It isn't an altermagnet, since a translation takes one spin's atoms to the other's, which makes the two spins' bands the same at every k-point. None of the orders that were searched is one."]}}